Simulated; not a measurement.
{"formula": "HfZrZnAl", "space_group": "I-4m2", "property": "optical response and colour of a metal", "method": {"name": "r²SCAN", "program": "dft", "known_error": "In our tests on 21 metals, its reflectance near 633 nm missed the measured one by 4 percentage points in the median, but by 19 to 28 in copper, TiN and AuAl₂, and in an earlier test by 38 in VN."}, "notes": ["The spectrum is that of independent particles, without local fields or spin–orbit coupling. The free electrons' damping isn't calculated, but taken as 0.1 eV. The transitions between bands are smeared by 0.1 eV, and their lifetimes, which would smooth peaks and dips, are left out.", "A reflectance is a flat surface's at normal incidence, and the colour is that of its mirror reflection in daylight. They and ε are means over polarisations. The film is free-standing and has that mean ε, and the sunlight is AM1.5G. The sphere is far smaller than the wavelength, and a value for a range is a mean over photon energy.", "The lowest plasmon is taken as the first energy at which ε₁ rises through zero with an ε₂ under 2, or under 5 if that zero is sharp. The strongest peak of energy loss can lie far higher. Over 8 eV ε₁ often grazes zero, so the plasmon can be many eV wide, and another zero could have counted. Its energy hasn't been tested against measurement."], "values": {"unscreened_plasma_energy_of_free_electrons_eV": 4.05, "least_unscreened_plasma_energy_over_polarisations_eV": 2.93, "polarisation_of_plasmon_and_onset": "across c", "lowest_plasmon_eV": 16.27, "interband_onset_eV": null, "reflectance_percent": {"450 nm": 46, "550 nm": 50, "633 nm": 52, "650 nm": 52}, "permittivity_at_633_nm": {"ε1": -0.16, "ε2": 18}, "interband_ε2": {"0.5 eV": 56, "0.75 eV": 49, "1 eV": 36, "1.25 eV": 23, "1.5 eV": 20, "2 eV": 18, "3 eV": 14, "5 eV": 9.2}, "plasmonic_quality_−ε1/ε2_at_633_nm": 0.01, "colour_CIELAB": {"L*": 76, "a*": 1, "b*": 4, "C*": 4}, "sunlight_absorbed_by_an_opaque_piece_percent": 43, "daylight_through_a_10_nm_film_percent": 28, "width_of_hyperbolic_range_eV": 0.0, "absorption_of_a_small_sphere_in_water_um2_per_um3": {"400 to 700 nm": 16, "700 to 1350 nm": 6.0}, "mean_interband_ε2_from_800_to_2500_nm": 35}, "structure": {"cell": {"a": 4.301, "c": 7.991}, "sites": [["Hf", "2a", 0, 0, 0], ["Zr", "2b", 0, 0, 0.5], ["Zn", "2c", 0, 0.5, 0.25], ["Al", "2d", 0, 0.5, 0.75]], "relaxed_in": "r²SCAN", "starting_structure": "a calculated one from the Alexandria database"}, "ground_state": {"method": "r²SCAN", "program": "dft", "energy_above_hull_meV_per_atom": 91, "magnetic_order": "none"}, "notes_on_the_results": {"notes": ["The free electrons' plasma energy is 4.05 eV (4.5 across c and 2.9 along c). The plasmon is given for light polarised across c, where the crystal conducts best. That polarisation's ε₁ first rises through zero at 2.27 eV, but with an ε₂ of 15 that is too damped to count as a plasmon. The lowest zero that is sharp, or has little loss, is the plasmon at 16.27 eV.", "For light polarised across c, the ε₂ of the transitions between bands is already over 1 at 0.3 eV, the lowest energy that is looked at, so no onset is given. A clear window, in which it stays under 1 just above the plasmon, is looked for only where the plasmon lies under 5 eV.", "At 633 nm, by axis, ε is −0.60 + 17i across c and 0.73 + 20i along c.", "The absorption of a small sphere of it in water has no strong, clear peak between 0.5 and 5 eV, but rises to 55 μm² per μm³ by 5 eV. The sphere's plasmon needs ε₁ near −3.5 and a small ε₂.", "From 0.68 eV to 2.26 eV, ε₁ is negative for one polarisation and positive for another, and that is the widest of several such stretches. But to count as hyperbolic it has to be larger in size than ε₂ in both, and no such range is 0.05 eV wide. Within that stretch it comes nearest at 0.84 eV, where ε is −27 + 57i across c and 7.3 + 37i along c."]}, "run_times": {"this_property": ["r²SCAN single point with independent-particle optics (4 atoms, 800 k-points, 400-point k-mesh for the optics, 61 bands, k·p interpolation between the k-points): 40 s on 4 vCPUs (AMD EPYC)."]}}